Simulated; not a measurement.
{"formula": "Y2Rh3PtGe4", "space_group": "P-4m2", "property": "relaxed structure and formation energy", "method": {"name": "r²SCAN", "program": "dft", "known_error": "On alloys and other crystals with few anions or none in our tests, it missed measured formation enthalpies by 0.05 eV per atom and volumes by 1.5% on average. Its competing phases and elements may have used any of our builds. Put on one zero, their energies agreed within 0.13 meV per atom in nine of ten, but about one magnetic run in fifty ended in another state."}, "notes": ["A learned potential took the relaxation's first steps, and DFT finished it. No distortion of lower symmetry was looked for, except any that an order of spins or orbitals brings, so the crystal may be unstable against one.", "The values with spin–orbit coupling rest on a further run, with no atom moved. All the others leave it out.", "The hull is built from a list of measured and predicted phases of these elements, in the same method. Most of those were relaxed by a learned potential and then loosely by DFT, which in a few left the potential's cell as it was.", "In our tests the cohesive energies of 22 transition metals missed by 0.4 eV per atom on average, and a compound carries its elements' errors in proportion.", "The states at the Fermi level are averaged over about 0.1 eV.", "A label such as Rh1 counts that element's sites, in the structure's order.", "The formation energy is relative to hcp Y (ferromagnetic in r²SCAN, unlike the real metal; the moments lower that metal by about 40 meV per Y atom), fcc Rh, fcc Pt and diamond Ge.", "Our list of phases has no other structure of this formula, so none was compared."], "structure": {"cell": {"a": 4.159, "c": 10.208}, "sites": [["Y", "2g", 0, 0.5, 0.2582], ["Rh", "1a", 0, 0, 0], ["Rh", "2g", 0, 0.5, 0.6281], ["Pt", "1b", 0.5, 0.5, 0], ["Ge", "1c", 0.5, 0.5, 0.5], ["Ge", "1d", 0, 0, 0.5], ["Ge", "2g", 0, 0.5, 0.8618]], "relaxed_in": "r²SCAN", "before_relaxation": {"source": "a calculated one from the Alexandria database", "space_group": "P-4m2", "cell": {"a": 4.184, "c": 10.314}, "sites": [["Y", "2g", 0, 0.5, 0.258], ["Rh", "1a", 0, 0, 0], ["Rh", "2g", 0, 0.5, 0.6287], ["Pt", "1b", 0.5, 0.5, 0], ["Ge", "1c", 0.5, 0.5, 0.5], ["Ge", "1d", 0, 0, 0.5], ["Ge", "2g", 0, 0.5, 0.8617]]}}, "values": {"formation_energy_eV_per_atom": -0.911, "energy_above_hull_meV_per_atom": 51, "cohesive_energy_eV_per_atom": 5.49, "band_gap_eV": 0.0, "states_at_fermi_level_per_eV_per_atom": 0.37, "unenhanced_sommerfeld_coefficient_mJ_per_K2_per_mol_of_atoms": 0.88, "density_g_per_cm3": 9.14, "volume_Å3_per_atom": 17.65, "magnetic_order": "none", "formation_energy_with_spin_orbit_eV_per_atom": -0.905, "band_gap_with_spin_orbit_eV": 0.0, "states_at_fermi_level_with_spin_orbit_per_eV_per_atom": 0.38, "dimensions_of_bonding": 3, "is_polar": false, "nearest_neighbours_Å": {"Rh–Ge": 2.39, "Pt–Ge": 2.51, "Y–Rh": 3.16}, "neighbours": {"Y": "6 Rh (4 at 3.16 and 2 at 3.36 Å), 8 Ge (4 at 3.19 and 4 at 3.23 Å) and 2 Pt at 3.36 Å", "Rh1": "4 Ge at 2.51 Å, 4 Pt at 2.94 Å and 4 Y at 3.36 Å", "Rh2": "5 Ge (1 at 2.39 and 4 at 2.46 Å) and 4 Y at 3.16 Å", "Pt": "4 Ge at 2.51 Å, 4 Rh at 2.94 Å and 4 Y at 3.36 Å", "Ge1 and Ge2": "4 Rh at 2.46 Å, 4 Ge at 2.94 Å and 4 Y at 3.23 Å [distorted cuboctahedron]", "Ge3": "3 Rh (1 at 2.39 and 2 at 2.51 Å), 2 Pt at 2.51 Å and 4 Y at 3.19 Å"}, "shortest_distances_of_other_pairs_Å": {"Rh–Rh": 3.94}, "lowest_mixture_of_other_formulas": [{"formula": "YRh2Ge2", "space_group": "I4/mmm", "share_of_atoms": 0.6, "formation_energy_eV_per_atom": -0.955, "structure_is_from": "the Materials Project"}, {"formula": "YPtGe", "space_group": "Pmmn", "share_of_atoms": 0.24, "formation_energy_eV_per_atom": -1.237, "structure_is_by_analogy": true}, {"formula": "Rh3PtGe4", "space_group": "Pm", "share_of_atoms": 0.16, "formation_energy_eV_per_atom": -0.572, "structure_is_from": "OQMD"}], "energy_above_that_mixture_meV_per_atom": 51}, "notes_on_the_results": {"notes": ["No lower state came from starting with parallel or opposed spins."]}, "run_times": {"relaxation_and_ground_state": ["The learned potential PET-MAD, first guess at the structure, which DFT may not use (10 atoms): 10 s on 4 vCPUs (Intel Xeon).", "r²SCAN single point, 8 runs (10 atoms): from 12 s (196 k-points, light settings) to 20 s (486 k-points) on 4 vCPUs (AMD EPYC), summing to 2.1 min.", "r²SCAN single point, 3 runs (20 atoms, spin-polarised, light settings): from 17 s (100 k-points) to 24 s (128 k-points) on 16 vCPUs (AMD EPYC), summing to 59 s.", "r²SCAN relaxation, 2 runs (10 atoms): 10 s (486 k-points, 6 steps) and 11 s (256 k-points, 5 steps) on 16 vCPUs (AMD EPYC).", "r²SCAN single point with band energies (10 atoms, 256 k-points, bands at 126 k-points): 12 s on 16 vCPUs (AMD EPYC).", "r²SCAN single point with density of states (10 atoms, 147 k-points, 1,176-point k-mesh for the density of states): 25 s on 4 vCPUs (AMD EPYC).", "r²SCAN+SOC single point with density of states (10 atoms, 147 k-points, 1,176-point k-mesh for the density of states): 25 s on 16 vCPUs (AMD EPYC).", "Together these used 42 vCPU-minutes."]}}